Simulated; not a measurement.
{"material": "amorphous La₀.₅Si₀.₅O₁.₅N₀.₁₇ on Si", "family": "amorphous insulators on silicon, germanium and other cubic channels", "design": {"channel": "Si", "host": "La", "guest": "Si", "share": 0.5, "nitrogen": 0.1}, "what": "one cell of amorphous La₀.₅Si₀.₅O₁.₅N₀.₁₇", "formula": "La19N7O56Si19", "method": "Quenched from the melt with the learned potential PET-MAD, which also gave the vibrations, and relaxed with its cell in r²SCAN (our DFT code). The gap with vibrations is from one snapshot, so its difference from the gap at rest is noisy. A gap is at Γ. It passes over one filled level for every 20 anions, and up to as many empty ones that are spread over fewer than ten atoms. The optical permittivity is from r²SCAN in VASP.", "check_against_measurements": {"summary": "This method failed its check, against internal photoemission from one group on 12 channels and photoemission from seven groups on silicon. Between channels, a change in the insulator's conduction edge over the channel's valence edge was 0.68 eV off (root mean square), where 0.5 was allowed and predicting no change gives 0.70. A change of insulator was 0.69 eV off for electrons, against 0.64, and 0.87 for holes, against 0.92. Without silica, both were about twice as far off as predicting no change. Against internal photoemission, the conduction edges of insulators other than silica lay 0.5 eV too low on silicon, on average, and 0.5 eV too high on germanium. Barriers for holes were 0.7 eV too high on average, and Al₂O₃'s and HfO₂'s on silicon 0.9 to 2.3 eV too high. Nine of the alloy channels weren't compared, SiGe among them. The channel's gap, which the barrier for electrons subtracts, is unchecked, as are the density, the permittivity and the bonds.", "properties": {}}, "caveats": ["By our own rule, a cell is partly crystallised if its cations' strongest Bragg peak is over half a perfect crystal's. Glassy ones have 0.15 to 0.4 of it, and some lie between.", "The hybrid's gaps of these glasses can miss those of real films by about 2 eV either way. Silica's is 9.9 eV against a measured 8.9 (Afanas'ev and Stesmans, 2000)."], "quench_ps": 14.1, "partly_crystallised": false, "density_g_cm3": 4.656, "optical_permittivity_zz": 3.418, "gap_ev": {"r2scan": 3.819, "hse06": 4.812, "dielectric_dependent_pbe0": 5.904, "dielectric_dependent_pbe0_with_vibrations": 5.711}, "cations": {"La": {"anions_around": 7.158, "median_bond_angstrom": 2.549}, "Si": {"anions_around": 4.053, "median_bond_angstrom": 1.645}}, "largest_force_left_ev_angstrom": 0.231, "structure_from_learned_potential": {"lattice_angstrom": [[11.359, 0.0, 0.0], [0.0, 11.359, 0.0], [0.0, 0.0, 11.359]], "sites_fractional": [["O", 0.5816, 0.059, 0.398], ["O", 0.2537, 0.7783, 0.5364], ["O", 0.8841, 0.5409, 0.5972], ["O", 0.871, 0.7346, 0.4845], ["La", 0.1483, 0.575, 0.1193], ["Si", 0.4716, 0.603, 0.1259], ["N", 0.9142, 0.3164, 0.8187], ["Si", 0.2455, 0.2037, 0.5204], ["O", 0.8512, 0.0719, 0.0251], ["O", 0.4429, 0.2284, 0.9229], ["La", 0.9893, 0.5341, 0.7781], ["O", 0.9994, 0.6253, 0.9605], ["Si", 0.2338, 0.6608, 0.6133], ["O", 0.1943, 0.488, 0.8388], ["O", 0.8903, 0.754, 0.7118], ["La", 0.7942, 0.4884, 0.1381], ["La", 0.7835, 0.9453, 0.8087], ["La", 0.9234, 0.2153, 0.6178], ["O", 0.9026, 0.422, 0.3187], ["La", 0.6114, 0.6346, 0.8764], ["O", 0.1741, 0.942, 0.7321], ["Si", 0.3184, 0.15, 0.9174], ["Si", 0.9073, 0.7139, 0.0287], ["La", 0.3223, 0.4383, 0.3515], ["O", 0.9198, 0.0311, 0.6896], ["O", 0.2558, 0.6961, 0.753], ["O", 0.5114, 0.2522, 0.7119], ["O", 0.6149, 0.0829, 0.8675], ["O", 0.4126, 0.9566, 0.7223], ["N", 0.5959, 0.8386, 0.8325], ["Si", 0.5384, 0.8847, 0.701], ["N", 0.9314, 0.9339, 0.2026], ["O", 0.0133, 0.0802, 0.4723], ["La", 0.7723, 0.7919, 0.2996], ["N", 0.9993, 0.2001, 0.2527], ["O", 0.2869, 0.1407, 0.778], ["O", 0.2532, 0.6764, 0.9705], ["O", 0.5454, 0.5698, 0.4905], ["O", 0.7115, 0.582, 0.3085], ["N", 0.5205, 0.1129, 0.1625], ["Si", 0.0063, 0.3496, 0.2516], ["Si", 0.9464, 0.9678, 0.058], ["La", 0.5299, 0.313, 0.1208], ["La", 0.3253, 0.3754, 0.7137], ["O", 0.3542, 0.5221, 0.1248], ["O", 0.7898, 0.96, 0.4165], ["O", 0.4898, 0.7644, 0.6286], ["Si", 0.6887, 0.0185, 0.4975], ["O", 0.0603, 0.8058, 0.3708], ["La", 0.0068, 0.227, 0.9843], ["Si", 0.8321, 0.6735, 0.6078], ["O", 0.7359, 0.2939, 0.1564], ["O", 0.3003, 0.5376, 0.5803], ["O", 0.0927, 0.6346, 0.6039], ["O", 0.4065, 0.9484, 0.2773], ["O", 0.2092, 0.6151, 0.318], ["O", 0.7685, 0.6818, 0.0174], ["O", 0.3642, 0.2859, 0.5142], ["Si", 0.5652, 0.2106, 0.8378], ["La", 0.1605, 0.8586, 0.9284], ["O", 0.6604, 0.3106, 0.8826], ["O", 0.1241, 0.4127, 0.3007], ["O", 0.1393, 0.0009, 0.2922], ["La", 0.0178, 0.8887, 0.5715], ["O", 0.6382, 0.9247, 0.2091], ["O", 0.4818, 0.6225, 0.2741], ["Si", 0.5832, 0.703, 0.5406], ["O", 0.3337, 0.0194, 0.9753], ["La", 0.7862, 0.1157, 0.2315], ["Si", 0.0621, 0.8799, 0.2487], ["O", 0.7375, 0.3363, 0.6639], ["Si", 0.7727, 0.3658, 0.8006], ["O", 0.6909, 0.67, 0.6307], ["O", 0.7424, 0.1555, 0.5125], ["O", 0.1545, 0.2727, 0.6055], ["Si", 0.288, 0.0177, 0.6963], ["O", 0.1553, 0.8157, 0.1584], ["N", 0.6429, 0.9602, 0.6247], ["La", 0.0127, 0.5857, 0.4149], ["O", 0.6067, 0.7772, 0.4254], ["Si", 0.5822, 0.548, 0.3512], ["O", 0.9352, 0.671, 0.1693], ["O", 0.1978, 0.1899, 0.3856], ["O", 0.7734, 0.505, 0.8352], ["O", 0.2221, 0.2239, 0.9879], ["O", 0.4152, 0.5419, 0.8363], ["Si", 0.0737, 0.1183, 0.3516], ["La", 0.3031, 0.786, 0.3461], ["Si", 0.2866, 0.5993, 0.8564], ["La", 0.5287, 0.9316, 0.0098], ["O", 0.4833, 0.7267, 0.0575], ["La", 0.5945, 0.2895, 0.5265], ["O", 0.353, 0.2935, 0.2211], ["O", 0.5832, 0.5229, 0.081], ["O", 0.0754, 0.0275, 0.0238], ["O", 0.9995, 0.3942, 0.1114], ["O", 0.5519, 0.4084, 0.3376], ["La", 0.2939, 0.1155, 0.1835], ["O", 0.2764, 0.0693, 0.5631], ["Si", 0.5356, 0.0102, 0.2676], ["N", 0.9388, 0.8485, 0.9701]]}, "structure_after_r2scan": {"lattice_angstrom": [[11.245, 0.393, 0.041], [0.393, 11.173, 0.439], [0.041, 0.439, 11.861]], "sites_fractional": [["O", 0.6195, 0.0414, 0.3688], ["O", 0.2427, 0.7949, 0.5391], ["O", 0.9056, 0.5118, 0.6247], ["O", 0.8922, 0.6924, 0.4841], ["La", 0.1416, 0.5994, 0.1348], ["Si", 0.477, 0.5838, 0.1169], ["N", 0.906, 0.3176, 0.835], ["Si", 0.2332, 0.2262, 0.5107], ["O", 0.8155, 0.1171, 0.0727], ["O", 0.4365, 0.2137, 0.9252], ["La", 0.9498, 0.5504, 0.8198], ["O", 0.9978, 0.725, 0.9458], ["Si", 0.2226, 0.6829, 0.6308], ["O", 0.1722, 0.498, 0.8312], ["O", 0.8475, 0.7307, 0.7008], ["La", 0.789, 0.4993, 0.1648], ["La", 0.782, 0.9278, 0.7887], ["La", 0.9219, 0.2102, 0.6129], ["O", 0.9699, 0.4462, 0.3157], ["La", 0.5901, 0.6238, 0.865], ["O", 0.1741, 0.9498, 0.7507], ["Si", 0.3147, 0.137, 0.9222], ["Si", 0.8737, 0.7352, 0.0203], ["La", 0.3526, 0.4212, 0.3176], ["O", 0.9223, 0.0191, 0.6732], ["O", 0.2698, 0.7048, 0.7566], ["O", 0.4969, 0.2558, 0.7195], ["O", 0.623, 0.0753, 0.8648], ["O", 0.4085, 0.9831, 0.7132], ["N", 0.5947, 0.8341, 0.8187], ["Si", 0.5346, 0.9029, 0.6976], ["N", 0.9337, 0.9462, 0.2014], ["O", 0.0146, 0.099, 0.4454], ["La", 0.8144, 0.785, 0.3111], ["N", 0.0243, 0.2132, 0.2347], ["O", 0.2681, 0.1548, 0.7892], ["O", 0.2401, 0.6654, 0.9659], ["O", 0.5081, 0.6633, 0.4477], ["O", 0.7117, 0.5926, 0.3294], ["N", 0.5301, 0.0657, 0.1471], ["Si", 0.0387, 0.3629, 0.2241], ["Si", 0.8848, 0.9832, 0.0657], ["La", 0.5993, 0.2589, 0.095], ["La", 0.3127, 0.3813, 0.7138], ["O", 0.3482, 0.5311, 0.1262], ["O", 0.8308, 0.9424, 0.4448], ["O", 0.4972, 0.7879, 0.6246], ["Si", 0.6942, 0.9805, 0.489], ["O", 0.0625, 0.8119, 0.3612], ["La", 0.9954, 0.2244, 0.9983], ["Si", 0.8295, 0.6408, 0.6004], ["O", 0.742, 0.3066, 0.2143], ["O", 0.271, 0.5516, 0.5891], ["O", 0.0788, 0.6775, 0.6363], ["O", 0.4175, 0.9423, 0.3099], ["O", 0.2123, 0.5968, 0.3334], ["O", 0.79, 0.6348, 0.974], ["O", 0.3557, 0.2925, 0.5171], ["Si", 0.5563, 0.204, 0.8381], ["La", 0.164, 0.8679, 0.9343], ["O", 0.6482, 0.3025, 0.8786], ["O", 0.1767, 0.3928, 0.2179], ["O", 0.1554, 0.0055, 0.2833], ["La", 0.0116, 0.8797, 0.552], ["O", 0.6324, 0.858, 0.2261], ["O", 0.4906, 0.6003, 0.2561], ["Si", 0.587, 0.7325, 0.5337], ["O", 0.3414, 0.9982, 0.9678], ["La", 0.8286, 0.1298, 0.2979], ["Si", 0.0707, 0.8947, 0.243], ["O", 0.7365, 0.2998, 0.6725], ["Si", 0.763, 0.3529, 0.795], ["O", 0.6848, 0.6304, 0.5875], ["O", 0.7553, 0.1492, 0.4892], ["O", 0.1252, 0.3164, 0.5536], ["Si", 0.273, 0.0364, 0.7078], ["O", 0.1615, 0.8234, 0.1579], ["N", 0.6321, 0.9898, 0.6198], ["La", 0.061, 0.5392, 0.4738], ["O", 0.6532, 0.8346, 0.4617], ["Si", 0.5788, 0.566, 0.3663], ["O", 0.9104, 0.6811, 0.1507], ["O", 0.2191, 0.1925, 0.3782], ["O", 0.7387, 0.4975, 0.798], ["O", 0.2159, 0.1968, 0.0028], ["O", 0.4, 0.5195, 0.8396], ["Si", 0.0974, 0.1296, 0.3382], ["La", 0.3049, 0.7748, 0.3589], ["Si", 0.2717, 0.5933, 0.8567], ["La", 0.5663, 0.9081, 0.0146], ["O", 0.4941, 0.7074, 0.0402], ["La", 0.588, 0.2479, 0.5411], ["O", 0.4318, 0.2805, 0.2128], ["O", 0.5858, 0.4905, 0.0783], ["O", 0.0021, 0.0067, 0.9821], ["O", 0.9833, 0.4167, 0.0981], ["O", 0.5548, 0.4324, 0.4165], ["La", 0.3292, 0.1229, 0.1834], ["O", 0.2378, 0.0974, 0.5831], ["Si", 0.5518, 0.9731, 0.2666], ["N", 0.8042, 0.8766, 0.0107]]}, "run_times": ["r²SCAN and HSE06 on the channel's crystal in our DFT code (8 atoms): 26 s on 16 vCPUs (Intel Xeon).", "melt, quench and vibrations of the glass with PET-MAD, 6 runs (101 atoms): 1,865 to 2,825 s each on 4 vCPUs (AMD EPYC).", "r²SCAN relaxation of the glass in our DFT code, 6 runs (101 atoms): 283 to 578 s each on 16 vCPUs (AMD EPYC, Intel Xeon).", "levels of the glass in our DFT code, once with HSE06 and twice with dielectric-dependent PBE0, 6 runs (101 atoms): 199 to 437 s each on 16 vCPUs (AMD EPYC, Intel Xeon).", "melt and quench of the insulator on the channel with PET-MAD, 10 runs (215 atoms): 561 to 1,284 s each on 16 vCPUs (AMD EPYC, Intel Xeon).", "r²SCAN relaxation of the stack in our DFT code, 10 runs (215 atoms): 144 to 646 s each on 16 vCPUs (AMD EPYC, Intel Xeon)."]}